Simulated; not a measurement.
{"formula": "Hg3PaS2Cl6", "space_group": "C2/m", "property": "magnetic ground state among collinear orders", "method": {"name": "r²SCAN+rVV10", "program": "dft", "known_error": "On compounds of Ce, Yb and the actinides in our tests, it told rightly whether a magnet has a net moment or is an antiferromagnet in 29 of 41, and gave moments to 30 of 43 that have no magnetic order. Its competing phases and elements may have used any of our builds. Put on one zero, their energies agreed within 0.13 meV per atom in nine of ten, but about one magnetic run in fifty ended in another state."}, "notes": ["The moments are spins alone, and a site's is that within a sphere whose radius is about 0.4 of its atom's shortest bond.", "The values with spin–orbit coupling rest on a further run, with no atom moved and the spins started along c. All the others leave it out.", "The polarisation is averaged over about 0.1 eV.", "Few compounds of Pa have been made, so a missing competing phase is likelier than usual.", "A partly filled 5f shell has several states in r²SCAN, and a calculation can end in one that is up to 0.1 eV per atom above the lowest, with another gap and another ranking of the magnetic orders.", "The moments on protactinium are the spins alone, without the orbital moment, which opposes the spin and is usually as large or larger. The real moments on protactinium, and their order, may be quite different, or they may vanish.", "r²SCAN+rVV10 can give a metal moments that are too large, or that the real one lacks, and can choose the wrong order."], "caution": "Some of these results are doubtful; see the notes after them.", "values": {"magnetic_order": "ferromagnetic", "kind_of_order_is_decided_in_this_method": false, "net_moment_μB_per_formula_unit": 0.92, "magnetisation_T": 0.032, "site_moments_μB": {"Pa": 0.83}, "spin_polarisation_at_fermi_level_percent": 79, "with_spin_orbit": {"sizes_of_spin_moments_μB": {"Pa": 0.73}, "net_spin_moment_μB_per_formula_unit": 0.83}, "without_it_on_the_same_k_points": {"sizes_of_spin_moments_μB": {"Pa": 0.84}, "net_spin_moment_μB_per_formula_unit": 0.95}, "list_of_orders": [{"order": "parallel spins", "energy_meV_per_magnetic_atom": 0}, {"order": "spins opposed in none of the Pa–Pa pairs at 6.47 Å, all at 7.50 Å and half at 8.38 Å", "energy_meV_per_magnetic_atom": 0.0}, {"order": "spins opposed in all of the Pa–Pa pairs at 6.47 Å, none at 7.50 Å and none at 8.38 Å", "energy_meV_per_magnetic_atom": 0.1}, {"order": "spins opposed in none of the Pa–Pa pairs at 6.47 Å, none at 7.50 Å and all at 8.38 Å", "energy_meV_per_magnetic_atom": 0.1}]}, "structure": {"cell": {"a": 14.992, "b": 7.505, "c": 6.471, "beta": 114.77}, "sites": [["Hg", "2a", 0, 0, 0], ["Hg", "4e", 0.25, 0.25, 0], ["Pa", "2d", 0, 0.5, 0.5], ["S", "4i", 0.1757, 0, 0.1075], ["Cl", "4i", 0.4049, 0, 0.0465], ["Cl", "8j", 0.1153, 0.2463, 0.4756]], "relaxed_in": "r²SCAN+rVV10", "starting_structure": "a calculated one from the Alexandria database"}, "ground_state": {"method": "r²SCAN+rVV10", "program": "dft", "energy_above_hull_meV_per_atom": 55}, "notes_on_the_results": {"notes": ["By their coarse meshes of k-points, the list's energies can be several meV off.", "The crystal's relaxation moved far from the starting structure.", "The crystal's strongest bonds, judged by their lengths, formed layers before its relaxation, and now form a three-dimensional network.", "The magnetic order is undecided, since the lowest states are too close to rank with confidence. One of them has opposed spins and no net moment, and the values are for another.", "This is the lowest state found from 11 collinear starts. The list's distances and energies, per Pa, are from rougher runs with fewer k-points, on the structure relaxed from parallel spins. With the full k-points, and relaxed only where that promised a gain, the best other state lies within 0.1 meV per Pa of it. The list leaves out further states, from +0.2 up.", "The ground state's Fermi level lies about 0.3 eV above a gap of about 2.1 eV, with 1 electron between them for every 12 atoms. It isn't a half-metal: the minority spin has a gap of 2.10 eV, but the Fermi level lies 0.25 eV above it. r²SCAN puts the filled 5f levels of protactinium too high and the empty ones too low, which can close a gap, and then makes its magnetic order and spin polarisation unreliable. Such salts are usually insulators, so the real crystal may well have a gap."]}}